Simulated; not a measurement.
{"formula": "Cd2ZrSnO6", "space_group": "R3", "property": "effective masses", "method": {"name": "r²SCAN without spin–orbit coupling or phonons, as the bare bands' conductivity masses, averaged over each edge's carriers at 300 K", "program": "The DFT code and BoltzTraP2 26.3.1", "known_error": "In our tests against HSE06 with spin–orbit coupling, r²SCAN's mean masses were 8% off for the electrons of 12 semiconductors and 13% off for the holes of nine, which were mostly too light."}, "notes": ["A carrier's mass is the harmonic mean over directions.", "The distance to the next band is the least at one k-point, among the states within 0.1 eV of the edge.", "The remaining notes are on the crystal's structure and ground state.", "The gap in r²SCAN is typically 20 to 30% too narrow, by our tests."], "structure": {"cell": {"a": 5.546, "c": 14.287}, "sites": [["Cd", "3a", 0, 0, 0], ["Cd", "3a", 0, 0, 0.4951], ["Zr", "3a", 0, 0, 0.2255], ["Sn", "3a", 0, 0, 0.7234], ["O", "9b", 0.0627, 0.3424, 0.7976], ["O", "9b", 0.0654, 0.7172, 0.2993]], "relaxed_in": "r²SCAN", "starting_structure": "a calculated one from the Alexandria database"}, "values": {"electron_mass_mₑ": 0.33, "electron_masses_by_direction_mₑ": {"in the ab plane": 0.31, "along c": 0.36}, "electron_density_of_states_mass_mₑ": 0.32, "effective_density_of_conduction_states_at_300_K_per_cm3": 4.6e+18, "conduction_bottom_at": "Γ", "distance_to_the_next_conduction_band_eV": 2.39, "hole_mass_mₑ": 2.7, "hole_masses_by_direction_mₑ": {"in the ab plane": 2.5, "along c": 3.3}, "hole_density_of_states_mass_mₑ": 4.7, "effective_density_of_valence_states_at_300_K_per_cm3": 2.5e+20, "valence_top_at": "Γ", "distance_to_the_next_valence_band_eV": 0.0}, "ground_state": {"method": "r²SCAN", "program": "dft", "energy_above_hull_meV_per_atom": 32, "magnetic_order": "none"}, "notes_on_the_results": {"notes": ["Two bands meet at the valence top, to within 5 meV."]}, "run_times": {"this_property": ["r²SCAN single point with band energies, 3 runs (10 atoms, 4×4×4 k-mesh): from 7 s (bands at 1 k-point) to 21 s (bands at 74 k-points) on 4 vCPUs (Intel Xeon), summing to 41 s.", "r²SCAN single point with band energies, 4 runs (10 atoms, 4×4×4 k-mesh): from 12 s (bands at 213 k-points) to 23 s (bands at 225 k-points) on 16 vCPUs (Intel Xeon), summing to 65 s.", "BoltzTraP2, band interpolation and Boltzmann transport (10 atoms, 4 bands, 534 irreducible k-points): 35 s on 4 vCPUs (AMD EPYC).", "Together these used 22 vCPU-minutes."]}}